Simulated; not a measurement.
{"material": "amorphous SiO₂/largely crystalline HfO₂ with an oxide layer of 50% La and 50% Mg", "family": "dipole layers between amorphous silica and largely crystalline hafnia", "design": {"dopant": "La", "codopant": "Mg", "share": 50}, "added_cations_1e14_per_cm2": {"La": 3.63, "Mg": 3.63}, "method": "Learned potentials made this structure. NEP89 quenched the two films, and PET-MAD relaxed them, and then, with every mass set to 25 u, melted the middle of the stack at 5000 K, held it at 3200 K for 4.5 ps, cooled it to 1400 K in 9 ps and then to 100 K, and relaxed it. r²SCAN at 500 eV (PAW, Γ point, dipole correction) then relaxed it for up to 12 steps, towards 0.12 eV/Å. Atoms tagged 0 stayed where the potentials put them, and those tagged 2 moved as one body. The undoped stacks' and crystalline oxides' values were calculated beforehand in the DFT code, with the same PAW files. A threshold shift is the vacuum step of a blank, which is the same stack with a layer of HfO₂, less this stack's.", "check_against_measurements": "This method missed its check: for six elements, differences between mean shifts were 0.32 V off, where 0.25 was allowed and predicting no change gives 0.44. That supports a large change's direction, and not its size. The other quantities are unchecked.", "limits": "There is no silicon channel, gate metal or fixed charge, and the layer was put at the interface by hand. The potentials have no explicit long-range electrostatics. PET-MAD's energies favour large dipoles more than r²SCAN's do, so it probably exaggerates differences between layers. The slab's free faces can set its gap. The melt's height is fixed by an assumed volume for each oxide, which the added thickness mostly repeats.", "note": "This is one small glass. Its step scatters from glass to glass by 0.6 to 1.2 V, depending on the layer, so only the mean of many is a prediction. A state's shares are as the DFT code divides it among the atoms, and another division would give other shares.", "zero_of_the_shifts": "The blank only adds HfO₂ to HfO₂, which should shift nothing, yet its vacuum step lies 0.26 ± 0.05 V from that of the stack with no layer, for an unknown cause. So the zero of these shifts is unsure by about that much, and those from the blank were mostly more negative than the measured ones.", "threshold_shift_of_all_cells_V": {"mean": -0.512, "standard_error": 0.077, "cells": 128, "mean_from_the_stack_with_no_layer": -0.247}, "r2SCAN": {"vacuum_step_hafnia_less_silica_eV": -1.415, "slab_gap_eV": 4.39, "highest_filled_state_shares": {"O": 0.94, "Si": 0.0, "Hf": 0.02, "Mg": 0.01, "La": 0.03}, "lowest_empty_state_shares": {"O": 0.39, "Si": 0.0, "Hf": 0.61, "Mg": 0.0, "La": 0.0}, "threshold_shift_V": -0.53, "largest_force_left_eV_per_angstrom": 0.078, "dopants": {"La": {"effective_coordination_number": 5.23, "oxygen_bond_angstrom": 2.402, "share_of_its_oxygens_on_Si": 0.44, "share_of_its_oxygens_on_Hf": 0.67}, "Mg": {"effective_coordination_number": 4.82, "oxygen_bond_angstrom": 2.051, "share_of_its_oxygens_on_Si": 0.33, "share_of_its_oxygens_on_Hf": 0.83}}, "Si_O_Si_bridges": 42, "oxygens_on_one_Si": 12, "O_O_bonds": 0}, "structure_from_the_learned_potentials": {"cell_angstrom": [10.5, 10.5, 29.0], "elements": "O O O O O Si Si O Si Si Si Si O O O O O O Si O O O Si O Si Si O Si Si O O O O O O Si O O O O Si O O O O Si Si Si O O O Si Si Si O O O O O O O Si O O O Si O O Si Si O O Hf Hf O Hf Hf O Hf O O O O O Hf O O O O Hf O O Hf Hf Hf Hf Hf O Hf O O Hf Hf O O O O O O O O Hf O O Hf O Hf O O O O O Hf O O Hf O O O O O Hf O O O O Hf O Hf O O O Hf O Mg O La La Mg O O Mg O La O O La O O O Mg O", "tags": "111000101010110100111100010011000101110011101011010100111101110001110000212121122211121111122121111122212111222222222221211111122122211121121222111111111111111111", "positions_angstrom": [[7.173, 0.506, 9.945], [1.262, 7.77, 9.938], [7.757, 7.031, 12.471], [3.056, 2.138, 5.408], [9.836, 2.84, 7.7], [6.588, 8.017, 8.657], [1.592, 7.81, 14.219], [6.633, 6.939, 7.453], [2.762, 8.209, 9.489], [5.746, 5.693, 6.965], [2.23, 2.765, 13.993], [9.728, 3.36, 6.146], [9.617, 9.949, 10.481], [5.57, 2.44, 16.155], [7.892, 8.933, 8.503], [1.752, 0.17, 11.286], [4.562, 0.267, 6.575], [6.863, 2.815, 7.641], [7.853, 6.47, 10.911], [9.981, 1.171, 12.336], [6.383, 1.366, 12.281], [6.667, 7.282, 10.094], [1.737, 2.535, 6.241], [1.404, 1.349, 7.318], [3.181, 6.99, 6.821], [0.314, 6.428, 10.039], [0.522, 5.616, 8.65], [4.098, 9.515, 7.442], [7.027, 8.172, 13.361], [3.671, 10.091, 12.932], [2.936, 9.624, 8.593], [5.341, 8.984, 8.331], [10.031, 4.957, 6.271], [8.023, 9.319, 13.897], [1.696, 6.51, 6.42], [0.186, 0.589, 11.04], [3.613, 8.274, 10.889], [1.064, 1.857, 14.596], [3.284, 7.019, 8.455], [5.412, 4.876, 8.326], [3.168, 0.712, 11.884], [0.351, 1.727, 9.857], [3.065, 2.065, 12.759], [1.871, 3.975, 7.01], [1.772, 4.196, 13.388], [6.883, 3.196, 6.046], [4.052, 2.804, 16.597], [0.564, 5.16, 12.888], [3.531, 8.483, 6.319], [5.233, 5.662, 16.335], [0.426, 2.668, 5.286], [4.011, 8.591, 12.427], [5.512, 3.273, 8.441], [0.095, 1.511, 8.273], [9.291, 6.926, 10.266], [3.21, 3.148, 15.27], [0.693, 5.42, 11.266], [0.752, 6.61, 13.562], [6.562, 4.777, 5.916], [4.353, 0.731, 10.741], [0.656, 9.116, 14.266], [8.496, 10.194, 9.303], [9.449, 0.382, 8.175], [4.343, 6.039, 6.241], [8.344, 2.953, 5.438], [5.906, 1.262, 10.726], [5.737, 2.706, 9.954], [5.605, 8.474, 12.622], [0.892, 5.282, 7.111], [4.426, 1.811, 6.199], [4.299, 2.592, 7.622], [5.72, 2.302, 5.351], [7.413, 1.783, 23.284], [2.184, 0.159, 18.411], [2.16, 0.64, 23.704], [0.182, 8.106, 19.637], [3.912, 1.79, 23.284], [5.61, 9.497, 20.072], [7.675, 8.901, 16.162], [2.157, 5.893, 23.712], [0.41, 3.043, 21.705], [9.16, 8.333, 23.653], [5.531, 4.217, 20.022], [8.885, 7.056, 19.458], [4.005, 2.749, 19.614], [5.665, 0.639, 23.707], [7.387, 4.733, 18.216], [2.229, 4.134, 20.037], [0.74, 6.569, 18.568], [9.246, 0.338, 18.353], [9.304, 4.27, 19.918], [0.408, 5.568, 21.897], [3.908, 7.043, 23.282], [4.076, 8.246, 19.602], [9.161, 9.701, 22.175], [7.532, 3.014, 19.436], [7.226, 8.297, 19.484], [2.302, 1.525, 19.868], [9.447, 5.562, 18.074], [5.772, 1.846, 19.19], [9.158, 5.891, 23.714], [0.409, 1.786, 23.285], [5.661, 9.704, 22.179], [8.416, 1.618, 14.476], [5.66, 5.895, 23.711], [3.947, 3.948, 17.837], [9.043, 7.444, 16.686], [2.168, 9.203, 20.028], [7.412, 0.318, 21.886], [5.659, 3.081, 23.659], [9.161, 3.078, 23.667], [2.159, 9.707, 22.175], [2.157, 8.334, 23.647], [0.409, 8.294, 21.694], [7.411, 7.04, 23.284], [0.409, 0.321, 21.889], [9.16, 4.45, 22.192], [7.419, 3.041, 21.706], [5.656, 8.336, 23.653], [7.466, 9.84, 18.061], [3.911, 8.295, 21.695], [8.06, 1.952, 17.683], [0.487, 2.866, 19.586], [3.646, 6.633, 18.403], [9.222, 1.739, 19.866], [6.507, 1.561, 14.387], [0.496, 9.408, 18.097], [7.415, 8.29, 21.697], [3.909, 5.567, 21.898], [5.721, 6.936, 19.933], [3.913, 0.321, 21.891], [5.66, 4.455, 22.189], [2.162, 3.081, 23.659], [9.143, 9.52, 20.012], [3.687, 9.362, 17.915], [6.566, 7.559, 14.823], [0.408, 7.042, 23.281], [9.143, 4.75, 16.25], [5.528, 5.615, 18.374], [9.159, 0.634, 23.705], [9.324, 10.177, 16.222], [7.412, 5.567, 21.898], [2.157, 4.454, 22.188], [3.912, 3.043, 21.702], [2.184, 5.256, 18.389], [1.923, 7.571, 15.804], [8.36, 3.091, 12.107], [7.2, 5.228, 15.196], [0.165, 8.566, 16.289], [0.521, 1.434, 17.968], [3.14, 7.736, 13.534], [9.702, 0.024, 14.019], [6.379, 7.64, 17.639], [9.98, 2.677, 16.019], [6.706, 3.513, 13.845], [7.722, 4.897, 10.921], [4.302, 7.754, 16.124], [3.481, 1.56, 17.511], [0.518, 4.078, 17.943], [9.676, 4.481, 13.332], [6.2, 0.905, 17.472], [6.223, 10.406, 15.703]]}, "structure_after_r2SCAN": {"cell_angstrom": [10.5, 10.5, 29.0], "elements": "O O O O O Si Si O Si Si Si Si O O O O O O Si O O O Si O Si Si O Si Si O O O O O O Si O O O O Si O O O O Si Si Si O O O Si Si Si O O O O O O O Si O O O Si O O Si Si O O Hf Hf O Hf Hf O Hf O O O O O Hf O O O O Hf O O Hf Hf Hf Hf Hf O Hf O O Hf Hf O O O O O O O O Hf O O Hf O Hf O O O O O Hf O O Hf O O O O O Hf O O O O Hf O Hf O O O Hf O Mg O La La Mg O O Mg O La O O La O O O Mg O", "tags": "111000101010110100111100010011000101110011101011010100111101110001110000212121122211121111122121111122212111222222222221211111122122211121121222111111111111111111", "positions_angstrom": [[7.238, 0.535, 9.904], [1.268, 7.812, 9.917], [7.792, 6.992, 12.412], [3.056, 2.138, 5.408], [9.836, 2.84, 7.7], [6.588, 8.017, 8.657], [1.699, 7.832, 14.066], [6.633, 6.939, 7.453], [2.769, 8.215, 9.465], [5.746, 5.693, 6.965], [2.476, 2.869, 13.776], [9.728, 3.36, 6.146], [9.666, 9.95, 10.465], [5.815, 2.659, 15.981], [7.892, 8.933, 8.503], [1.839, 0.15, 11.149], [4.562, 0.267, 6.575], [6.863, 2.815, 7.641], [7.898, 6.47, 10.838], [10.14, 1.2, 12.289], [6.439, 1.379, 12.204], [6.673, 7.27, 10.081], [1.737, 2.535, 6.241], [1.404, 1.349, 7.318], [3.181, 6.99, 6.821], [0.318, 6.48, 9.994], [0.522, 5.616, 8.65], [4.098, 9.515, 7.442], [7.121, 8.253, 13.195], [3.708, 10.104, 12.831], [2.936, 9.624, 8.593], [5.341, 8.984, 8.331], [10.031, 4.957, 6.271], [8.148, 9.398, 13.649], [1.696, 6.51, 6.42], [0.268, 0.574, 10.986], [3.676, 8.259, 10.81], [1.355, 1.981, 14.467], [3.284, 7.019, 8.455], [5.412, 4.876, 8.326], [3.25, 0.707, 11.741], [0.365, 1.752, 9.84], [3.214, 2.117, 12.514], [1.871, 3.975, 7.01], [1.988, 4.289, 13.174], [6.883, 3.196, 6.046], [4.28, 3.025, 16.347], [0.69, 5.17, 12.786], [3.531, 8.483, 6.319], [5.378, 5.858, 16.105], [0.426, 2.668, 5.286], [4.102, 8.619, 12.316], [5.512, 3.273, 8.441], [0.095, 1.511, 8.273], [9.308, 7.009, 10.207], [3.546, 3.312, 14.946], [0.702, 5.449, 11.183], [0.832, 6.614, 13.481], [6.562, 4.777, 5.916], [4.447, 0.648, 10.618], [0.793, 9.158, 14.046], [8.527, 10.178, 9.297], [9.449, 0.382, 8.175], [4.343, 6.039, 6.241], [8.344, 2.953, 5.438], [5.959, 1.261, 10.666], [5.748, 2.72, 9.948], [5.706, 8.566, 12.454], [0.892, 5.282, 7.111], [4.426, 1.811, 6.199], [4.299, 2.592, 7.622], [5.72, 2.302, 5.351], [7.622, 2.049, 22.982], [2.369, 0.409, 18.116], [2.369, 0.905, 23.401], [0.38, 8.354, 19.351], [4.121, 2.055, 22.981], [5.814, 9.763, 19.77], [7.814, 9.059, 15.953], [2.366, 6.159, 23.409], [0.618, 3.308, 21.403], [9.369, 8.598, 23.35], [5.715, 4.468, 19.736], [9.086, 7.306, 19.187], [4.186, 2.996, 19.339], [5.874, 0.905, 23.404], [7.57, 4.975, 17.936], [2.429, 4.396, 19.731], [0.931, 6.82, 18.294], [9.443, 0.579, 18.063], [9.502, 4.522, 19.624], [0.616, 5.834, 21.594], [4.116, 7.309, 22.979], [4.282, 8.514, 19.31], [9.369, 9.966, 21.872], [7.733, 3.253, 19.138], [7.432, 8.524, 19.227], [2.488, 1.776, 19.574], [9.631, 5.81, 17.775], [5.964, 2.09, 18.95], [9.366, 6.157, 23.412], [0.618, 2.052, 22.982], [5.87, 9.97, 21.876], [8.537, 1.738, 14.271], [5.868, 6.161, 23.408], [4.119, 4.171, 17.56], [9.206, 7.631, 16.474], [2.375, 9.474, 19.733], [7.621, 0.584, 21.584], [5.868, 3.347, 23.356], [9.37, 3.343, 23.364], [2.368, 9.972, 21.873], [2.366, 8.6, 23.345], [0.618, 8.56, 21.392], [7.619, 7.306, 22.981], [0.618, 0.587, 21.586], [9.368, 4.716, 21.889], [7.628, 3.306, 21.403], [5.865, 8.601, 23.351], [7.671, 10.056, 17.811], [4.12, 8.561, 21.393], [8.237, 2.172, 17.403], [0.682, 3.126, 19.273], [3.842, 6.882, 18.148], [9.421, 1.99, 19.573], [6.631, 1.705, 14.241], [0.693, 9.648, 17.811], [7.624, 8.556, 21.394], [4.118, 5.833, 21.596], [5.919, 7.191, 19.682], [4.122, 0.587, 21.588], [5.869, 4.721, 21.886], [2.371, 3.346, 23.356], [9.362, 9.779, 19.726], [3.875, 9.602, 17.611], [6.668, 7.716, 14.67], [0.617, 7.308, 22.978], [9.289, 4.977, 15.976], [5.72, 5.858, 18.134], [9.368, 0.9, 23.402], [9.484, 10.327, 15.95], [7.621, 5.833, 21.595], [2.366, 4.719, 21.885], [4.121, 3.309, 21.399], [2.369, 5.515, 18.071], [2.039, 7.65, 15.648], [8.5, 3.088, 11.943], [7.302, 5.357, 14.949], [0.325, 8.736, 16.071], [0.709, 1.679, 17.672], [3.256, 7.725, 13.4], [9.797, 0.066, 13.885], [6.546, 7.869, 17.396], [10.151, 2.921, 15.676], [6.855, 3.627, 13.586], [7.839, 4.898, 10.77], [4.427, 7.945, 15.891], [3.682, 1.78, 17.225], [0.702, 4.33, 17.63], [9.873, 4.385, 13.27], [6.368, 1.076, 17.284], [6.344, 10.553, 15.515]]}, "run_times": ["melt and quench of 2 cells with the learned potential PET-MAD, 64 runs (162 atoms): 2,331 to 4,431 s each on 4 vCPUs (AMD EPYC, Intel Xeon).", "r²SCAN relaxation, 128 runs (162 atoms): 132 to 919 s each on 16 vCPUs (AMD EPYC, Intel Xeon).", "HSE06 single point, 4 runs (162 atoms): 407 to 680 s each on 16 vCPUs (AMD EPYC, Intel Xeon)."]}